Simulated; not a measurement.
{"formula": "TaNb6Al", "space_group": "Pm-3", "property": "orbital make-up of the electronic states", "method": {"name": "r²SCAN, with Löwdin's projections of the states", "program": "our DFT code", "known_error": "In our tests on 61 crystals, our DFT code and VASP agreed within 0.05 eV on a centre and 1 point on a share nine times in ten, but another choice of orbitals often changes a share by 10 to 60% of itself, and typically moves a centre by 0.1 eV, or by 0.3 for an early metal's d and 0.7 for a metal's p."}, "notes": ["Our DFT code projects the states on free atoms' orbitals, made orthogonal by Löwdin's method, and our own script averages over energy, so counts and shares are approximate.", "A shell's centre is the mean energy of the middle 80% of its filled states, over all its element's atoms, and its marks are the means around their 10% and 90% points. Its count includes its share of the bonds, so a formally empty shell has one too.", "Energies are from the Fermi level, and states are counted down to −17 eV. A shell may have gaps between its marks, so its centre is a mean and needn't be a level. Weight in a distant band can pull a mark far out, and the centre too.", "Densities of states are of both spins, and are converged to about 5%, except beside narrow peaks and in dips. Those at the Fermi level are averaged over about 0.1 eV, so beside a steep edge they take in its tail.", "The rest of the states lies in shells that aren't named, such as most elements' outer s, or in no orbital, as between the atoms. Most metals' empty p shells aren't projected on, so their neighbours' counts and shares take in part of that weight.", "These states are calculated without spin–orbit coupling, which would split Ta 5d."], "structure": {"cell": {"a": 5.231}, "sites": [["Ta", "1a", 0, 0, 0], ["Nb", "6f", 0.2477, 0, 0.5], ["Al", "1b", 0.5, 0.5, 0.5]], "relaxed_in": "r²SCAN", "starting_structure": "a calculated one from the Alexandria database"}, "values": {"filled_shells": {"Ta 5d": {"electrons_per_atom": 3.8, "centre_eV": -1.83, "lower_mark_eV": -3.4, "upper_mark_eV": -0.4}, "Nb 4d": {"electrons_per_atom": 4.3, "centre_eV": -1.76, "lower_mark_eV": -3.6, "upper_mark_eV": -0.4}, "Al 3p": {"electrons_per_atom": 2.3, "centre_eV": -2.3, "lower_mark_eV": -4.1, "upper_mark_eV": -0.7}}, "states_at_the_fermi_level_per_eV_per_atom": 0.86, "mean_states_per_eV_per_atom_in_ranges_from_the_fermi_level": {"−1.5 to 0 eV": 1.18, "−0.3 to 0 eV": 0.99, "0 to 0.3 eV": 0.84, "0 to 1.5 eV": 0.69}, "shares_at_the_fermi_level_percent": {"Nb 4d": 76, "Ta 5d": 11, "Al 3p": 2, "the rest": 10}, "states_at_the_fermi_level_per_eV_per_atom_of_its_element": {"Ta 5d": 0.76, "Nb 4d": 0.87, "Al 3p": 0.17}}, "ground_state": {"method": "r²SCAN", "program": "our DFT code", "energy_above_hull_meV_per_atom": 0, "magnetic_order": "none"}, "notes_on_the_results": {"notes": ["Within 1.5 eV of the Fermi level the density of states, per eV and atom and averaged over about 0.1 eV, is highest (1.58) at −0.75 eV. It stays above half of that from −2.38 to +0.23 eV, which reaches beyond those 1.5 eV. Within 1.5 eV of the Fermi level it is lowest (0.44) at +0.35 eV."]}, "run_times": {"this_property": ["Our DFT code, r²SCAN single point with density of states (8 atoms, 7×7×7 k-mesh, 13×13×13 k-mesh for the density of states): 24 s on 4 vCPUs (AMD EPYC)."]}}